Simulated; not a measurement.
{"formula": "Y4PdGe8", "space_group": "Pmm2", "property": "relaxed structure and formation energy", "method": {"name": "r²SCAN", "program": "dft", "known_error": "On alloys and other crystals with few anions or none in our tests, it missed measured formation enthalpies by 0.05 eV per atom and volumes by 1.5% on average. Its competing phases and elements may have used any of our builds. Put on one zero, their energies agreed within 0.13 meV per atom in nine of ten, but about one magnetic run in fifty ended in another state."}, "notes": ["A learned potential took the relaxation's first steps, and DFT finished it. No distortion of lower symmetry was looked for, except any that an order of spins or orbitals brings, so the crystal may be unstable against one.", "The hull is built from a list of measured and predicted phases of these elements, in the same method. Most of those were relaxed by a learned potential and then loosely by DFT, which in a few left the potential's cell as it was.", "In our tests the cohesive energies of 22 transition metals missed by 0.4 eV per atom on average, and a compound carries its elements' errors in proportion.", "The states at the Fermi level are averaged over about 0.1 eV.", "A label such as Y1 counts that element's sites, in the structure's order.", "The formation energy is relative to hcp Y (ferromagnetic in r²SCAN, unlike the real metal; the moments lower that metal by about 40 meV per Y atom), fcc Pd (ferromagnetic in r²SCAN, unlike the real metal; the moments lower that metal by about 10 meV per Pd atom) and diamond Ge.", "Our list of phases has no other structure of this formula, so none was compared."], "values": {"formation_energy_eV_per_atom": -0.685, "energy_above_hull_meV_per_atom": 51, "cohesive_energy_eV_per_atom": 4.66, "band_gap_eV": 0.0, "states_at_fermi_level_per_eV_per_atom": 0.33, "unenhanced_sommerfeld_coefficient_mJ_per_K2_per_mol_of_atoms": 0.77, "density_g_per_cm3": 6.4, "volume_Å3_per_atom": 20.83, "magnetic_order": "none", "dimensions_of_bonding": 3, "is_polar": true, "nearest_neighbours_Å": {"Pd–Ge": 2.43, "Ge–Ge": 2.51, "Y–Ge": 2.97}, "neighbours": {"Y1, Y2 and Y3": "10 Ge at 2.97 to 3.31 Å", "Y4": "10 Ge at 3.05 to 3.48 Å and 4 Pd at 3.11 Å", "Pd": "5 Ge (1 at 2.43, 2 at 2.51 and 2 at 2.54 Å) and 4 Y at 3.11 Å", "Ge1 and Ge8": "4 Ge at 2.83 Å and 4 Y at 3.05 to 3.11 Å", "Ge2": "1 Pd at 2.43 Å, 2 Ge at 2.51 Å and 6 Y (4 at 3.05 and 2 at 3.18 Å)", "Ge3 and Ge7": "2 Ge at 2.53 Å (103° apart) and 6 Y at 2.98 to 3.31 Å", "Ge4 and Ge6": "2 Pd at 2.51 to 2.54 Å (104 to 106° apart), 4 Ge at 2.83 Å and 4 Y (2 at 3.00 to 3.04 and 2 at 3.44 to 3.48 Å)", "Ge5": "2 Ge at 2.51 Å (104° apart) and 6 Y (4 at 2.97 and 2 at 3.37 Å)"}, "shortest_distances_of_other_pairs_Å": {"Y–Y": 3.95, "Pd–Pd": 3.95}, "lowest_mixture_of_other_formulas": [{"formula": "Y2PdGe6", "space_group": "Cmce", "share_of_atoms": 0.487, "formation_energy_eV_per_atom": -0.611, "structure_is_by_analogy": true}, {"formula": "Y2Ge3", "space_group": "Fmmm", "share_of_atoms": 0.427, "formation_energy_eV_per_atom": -0.826, "structure_is_from": "our own calculations"}, {"formula": "Y5Pd4Ge6", "space_group": "Immm", "share_of_atoms": 0.086, "formation_energy_eV_per_atom": -1.002, "structure_is_by_analogy": true}], "energy_above_that_mixture_meV_per_atom": 51}, "structure": {"cell": {"a": 3.952, "b": 4.049, "c": 16.918}, "sites": [["Y", "1a", 0, 0, 0], ["Y", "1b", 0, 0.5, 0.4867], ["Y", "1c", 0.5, 0, 0.2094], ["Y", "1d", 0.5, 0.5, 0.6993], ["Pd", "1a", 0, 0, 0.7753], ["Ge", "1a", 0, 0, 0.3516], ["Ge", "1a", 0, 0, 0.6316], ["Ge", "1b", 0, 0.5, 0.1544], ["Ge", "1b", 0, 0.5, 0.8658], ["Ge", "1c", 0.5, 0, 0.5403], ["Ge", "1c", 0.5, 0, 0.8663], ["Ge", "1d", 0.5, 0.5, 0.0612], ["Ge", "1d", 0.5, 0.5, 0.3447]], "relaxed_in": "r²SCAN", "before_relaxation": {"source": "a calculated one from the Alexandria database", "space_group": "Pmm2", "cell": {"a": 3.995, "b": 4.104, "c": 16.665}, "sites": [["Y", "1a", 0, 0, 0], ["Y", "1b", 0, 0.5, 0.4837], ["Y", "1c", 0.5, 0, 0.2035], ["Y", "1d", 0.5, 0.5, 0.6937], ["Pd", "1a", 0, 0, 0.7729], ["Ge", "1a", 0, 0, 0.3466], ["Ge", "1a", 0, 0, 0.6259], ["Ge", "1b", 0, 0.5, 0.1559], ["Ge", "1b", 0, 0.5, 0.8641], ["Ge", "1c", 0.5, 0, 0.5293], ["Ge", "1c", 0.5, 0, 0.8655], ["Ge", "1d", 0.5, 0.5, 0.0561], ["Ge", "1d", 0.5, 0.5, 0.3405]]}}, "notes_on_the_results": {"notes": ["No lower state came from starting with parallel spins."]}, "run_times": {"relaxation_and_ground_state": ["The learned potential PET-MAD, first guess at the structure, which DFT may not use (13 atoms): 11 s on 4 vCPUs (AMD EPYC).", "r²SCAN single point, 2 runs (13 atoms): 18 s (32 k-points, spin-polarised) and 27 s (140 k-points, light settings) on 4 vCPUs (AMD EPYC).", "r²SCAN single point, 3 runs (13 atoms): from 14 s (140 k-points, spin-polarised, light settings) to 17 s (324 k-points) on 16 vCPUs (AMD EPYC), summing to 45 s.", "r²SCAN relaxation, 2 runs (13 atoms, 5 steps): 24 s (160 k-points) and 32 s (324 k-points) on 16 vCPUs (AMD EPYC).", "r²SCAN single point with band energies (13 atoms, 180 k-points, bands at 184 k-points): 33 s on 16 vCPUs (AMD EPYC).", "Together these used 39 vCPU-minutes."]}}